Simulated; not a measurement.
{"formula": "Tl2PaNpO6", "space_group": "I4/mmm", "property": "refractive index and optical absorption", "method": {"name": "r²SCAN by independent particles, moved to HSE06's gap, without excitons, local fields, phonons or spin–orbit coupling", "program": "dft", "known_error": "We have no test on magnets, and in our tests on 54 other crystals with direct gaps over 1.2 eV, it missed the refractive index measured below the gap by 3% on average."}, "notes": ["Spin–orbit coupling, which is left out, splits a partly filled f shell, and may change the gap and this spectrum markedly.", "The onsets share the error of HSE06's gap. We have no test on such magnets, and in our tests on four magnetic dioxides of actinides HSE06 missed the measured gap by 0.3 eV on average.", "Coordinates of k are in the reciprocal axes of the conventional cell.", "The remaining notes are on the crystal's structure and ground state.", "Few compounds of Pa have been made, so a missing competing phase is likelier than usual.", "A partly filled 5f shell has several states in r²SCAN, and a calculation can end in one that is up to 0.1 eV per atom above the lowest, with another gap and another ranking of the magnetic orders. An order of the 5f electrons can distort a crystal far more here than it really does: in our tests it strained a cubic one by 3.5%.", "The ground state's moments on neptunium are the spins alone, without the orbital moments that spin–orbit coupling brings. The real moments on neptunium, and their order, may be quite different, or they may vanish.", "r²SCAN puts the filled 5f levels of neptunium too high and the empty ones too low, so the real gap may be much wider than r²SCAN's, as it was by 1.5 to 2 eV in our tests of three dioxides.", "r²SCAN can choose the wrong magnetic order, or give one to a crystal that really has none."], "caution": "Some of these results are doubtful; see the notes after them.", "structure": {"cell": {"a": 6.135, "c": 8.751}, "sites": [["Tl", "4d", 0, 0.5, 0.25], ["Pa", "2a", 0, 0, 0], ["Np", "2b", 0, 0, 0.5], ["O", "4e", 0, 0, 0.2395], ["O", "8h", 0.2578, 0.2578, 0]], "relaxed_in": "r²SCAN", "starting_structure": "a calculated one from the Alexandria database"}, "values": {"refractive_index_at_long_wavelengths": 2.23, "electronic_permittivity": 4.97, "refractive_index_at_589_nm": 2.29, "refractive_index_at_589_nm_by_polarisation": {"across c": 2.31, "along c": 2.27}, "birefringence_at_long_wavelengths": 0.041, "birefringence_at_589_nm": 0.045, "abbe_number": 25, "onset_of_direct_absorption_at_1_per_μm_eV": 3.16, "onset_above_band_gap_eV": 0.07, "onset_of_direct_absorption_at_10_per_μm_eV": 5.06, "direct_absorption_at_589_nm_per_μm": 0, "efficiency_of_an_ideal_solar_cell_0.5_μm_thick_by_direct_absorption_percent": 2.5}, "ground_state": {"method": "r²SCAN", "program": "dft", "energy_above_hull_meV_per_atom": 26, "magnetic_order": "ferromagnetic", "kind_of_order_is_decided_in_this_method": false}, "notes_on_the_results": {"notes": ["Every transition is moved up by 1.99 eV, which makes the least direct gap 3.12 eV, as in HSE06. The band gap in HSE06 is 3.09 eV, and without phonons nothing is absorbed between the two.", "The transition across r²SCAN's least direct gap, at a point near k = (0.13, 0, 1), is forbidden or nearly so: its Kane energy 2|p|²/m is under 0.01 eV. The first transition at that point whose mean Kane energy is 1 eV or more lies 2.62 eV higher.", "Some polarisation reaches 1 per μm at 3.14 eV, and at 3.23 eV all of them do, a spread of 0.10 eV.", "Up to 10 eV, the mean ε₂, smoothed by 0.1 eV, has peaks of 0.36 at 3.5 eV and 9.0 at 8.1 eV.", "Sunlight (AM1.5G) offers 1.4 mA/cm² above the band gap of 3.09 eV, of which a film 500 nm thick on a mirror, with no reflection at its front, absorbs 1.0. With only the radiative loss of a perfect absorber with that gap, a film's efficiency would be 2.5%. That is as uncertain as the absorption near the edge.", "The shift exceeds the gap that it corrects, so the strength of the absorption near the edge is uncertain. Where that absorption is strong, the index is uncertain too, even at long wavelengths. In a magnet one shift for all transitions is crude, and those within an ion's own shell, which colour many such crystals, are missing. With Tl, Pa and Np, spin–orbit coupling could lower the edge by anything from almost nothing to about 1.2 eV, and no value from this spectrum is corrected for that. If p, d or f levels of Tl, Pa and Np form a band edge, spin–orbit coupling mixes them, which can brighten a weak or forbidden transition, though not one that parity forbids, and can shrink the spread between polarisations. r²SCAN misplaces the f levels of Pa and Np, so the transitions from or to them are unreliable.", "The order of its spins splits polarisations that the given structure makes alike, so the spread of the onsets is unsure, and the birefringence may owe something to that order.", "The remaining notes are on the crystal's structure and ground state.", "The crystal's relaxation began in space group Fm-3m with 10 atoms in the primitive cell, and didn't keep that symmetry.", "The magnetic order is undecided, since the lowest states are too close to rank with confidence."]}, "run_times": {"this_property": ["HSE06 single point with band energies, 2 runs (10 atoms, 48 k-points, bands at 5 k-points, spin-polarised): 2.0 to 4.0 min each on 16 vCPUs (Intel Xeon).", "PBEsol+U single point, 2 runs (10 atoms, 16 k-points, spin-polarised): 11 to 24 s each on 4 vCPUs (Intel Xeon).", "PBEsol+U search for the lowest filling of the orbitals (10 atoms, 16 k-points, spin-polarised, light settings): 2.3 min on 4 vCPUs (Intel Xeon).", "r²SCAN single point with independent-particle optics, 2 runs (10 atoms, 6×6×6 k-mesh, spin-polarised): 43 s (1 k-point for the optics, 38 empty bands) and 6.5 min (58 empty bands, k·p interpolation between the k-points) on 16 vCPUs (Intel Xeon).", "Together these used 3.7 vCPU-hours."]}}